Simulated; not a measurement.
{"formula": "PtCrHfO6", "space_group": "P4_2nm", "property": "magnetic ordering temperature, exchange couplings and magnons", "method": {"name": "r²SCAN fit to collinear orders' energies, with a classical Monte Carlo", "program": "The DFT code and UppASD 6.0.2", "known_error": "On insulators in our tests, it came within a quarter of the measured ordering temperature for 8 of 17, and was mostly too high."}, "notes": ["The couplings are from the energies of collinear orders, with the relaxed crystal held. 14 runs were made, in cells of up to 36 atoms. The k-meshes have 50 to 100 points.", "The Curie–Weiss temperature is much rougher than an ordering temperature, and can have the wrong sign where couplings compete.", "A coupling's neighbours are the number of such pairs that an atom of its first site has, on average.", "With the same couplings, quantum spins S would have mean-field and Curie–Weiss temperatures (S + 1)/S times as large as these classical ones.", "For Cr, Mn, Fe and Ni, r²SCAN's couplings are about 1.2 to 2.2 times too strong (judging by Alaei et al., arXiv:2504.15764). Classical spins order too low, which partly hides that in the temperature.", "The values leave out spin–orbit coupling.", "The remaining notes are on the crystal's structure and ground state.", "r²SCAN can choose the wrong magnetic order, or give one to a crystal that really has none."], "caution": "The crystal's structure or ground state is in some doubt; see the notes after the results.", "structure": {"cell": {"a": 4.626, "c": 9.236}, "sites": [["Pt", "2a", 0, 0, 0], ["Cr", "2a", 0, 0, 0.3372], ["Hf", "2a", 0, 0, 0.6685], ["O", "4c", 0.1847, 0.1847, 0.173], ["O", "4c", 0.1955, 0.1955, 0.4951], ["O", "4c", 0.2086, 0.2086, 0.8366]], "relaxed_in": "r²SCAN", "starting_structure": "a calculated one from the Alexandria database"}, "values": {"curie_temperature_K": 70, "mean_field_temperature_K": 97, "curie_weiss_temperature_K": 97, "model_keeps_the_order": true, "magnon_bandwidth_meV": 55, "spin_wave_stiffness_meV_Å2": 87, "exchange_stiffness_pJ_per_m": 0.71, "mean_spins_with_what_they_induce_μB": {"Cr": 2.0}, "chief_couplings": [{"pair": "Cr–Cr", "distance_Å": 4.63, "neighbours": 4, "J_meV": 3.2}, {"pair": "Cr–Cr", "distance_Å": 5.66, "neighbours": 4, "J_meV": 3.65}, {"pair": "Cr–Cr", "distance_Å": 5.66, "neighbours": 4, "J_meV": 0.74}, {"pair": "Cr–Cr", "distance_Å": 6.54, "neighbours": 2, "J_meV": -2.61}]}, "ground_state": {"method": "r²SCAN", "program": "dft", "energy_above_hull_meV_per_atom": 82, "magnetic_order": "ferromagnetic"}, "notes_on_the_results": {"notes": ["They are fitted to E = −Σ J e·e over pairs of unit vectors, so a positive J favours parallel spins. There are 5 couplings, out to 9.2 Å, which take in those of longer bonds. Of the couplings, 1 is too small to tell from none, and taken as none. The fit has no separate term for 3 bonds within that reach, the shortest at 6.54 Å, so their couplings are either missing or taken in by others. The fit misses the energies by 0.36 meV per spin, where those energies span 28 meV per spin. So large a misfit could hide weak couplings that matter, so the results are rough.", "All of one atom's couplings add up to: Cr +25.1 meV.", "In the model this order is stable against every small turn, so no spiral, canting or other order lies lower.", "The magnons are from linear spin-wave theory without anisotropy. Their stiffness is the geometric mean of three principal values that run from 60 to 190 meV Å².", "The remaining notes are on the crystal's structure and ground state.", "Without a U, the gap in r²SCAN of a compound with moments on an open d shell can be several times too narrow."]}, "run_times": {"this_property": ["r²SCAN single point, 2 runs (18 atoms, 100 k-points, spin-polarised): 33 to 43 s each on 4 vCPUs (AMD EPYC).", "r²SCAN single point, 12 runs (36 atoms, spin-polarised): from 17 s (64 k-points) to 48 s (60 k-points) on 16 vCPUs (AMD EPYC), summing to 5.5 min.", "UppASD, classical Heisenberg Monte Carlo temperature scan with the model's ground state and spin waves (2 spins and 14 couplings per cell, supercells of some thousands of spins): 16 s on 16 vCPUs (Intel Xeon).", "Together these used 98 vCPU-minutes."]}}